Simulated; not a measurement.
{"formula": "ScAl7N8", "space_group": "Cm", "property": "a dopant's or impurity's charge states, levels and formation energy", "of": {"defect": "Ca on Al's site", "site": ["Al", "2a", 0.5068, 0, 0.0055]}, "series": ["Guests on Al's site in ScAl7N8 (Cm)", "Ca on Al's site in different crystals"], "results": {"r²SCAN": {"method": {"name": "r²SCAN supercell at one k-point, searched from several starting structures in PBEsol, corrected for its size, and set against HSE06's band edges, with the energies of the states that are stable or nearly so from a larger supercell of 128 atoms", "program": "VASP 6.6.1 for the supercells and the alignment of the band edges, and our DFT code for the host's permittivities, gap in HSE06 and competing phases, with our own scripts for the search, the relaxations and the size correction", "known_error": "As it's run here, 23 levels of single acceptors were 0.20 eV from measured ones on average, or 48% of their mean depth, and mostly too deep. It gave no value for 1 more, which may be the harder ones. The tests of the method as it's run here weren't blind: the calculation, and our rules for which values count, were refined after results on those cases had been seen, though nothing was fitted to them. With earlier builds and no larger supercell, a blind test missed our pass mark on 15 acceptors, whose depths were 0.20 eV from measured ones on average (75% of the mean depth), and mostly too large. Localised holes have come out as much as 0.8 eV too deep, which for Zn in Ga₂O₃ was 108% of the measured depth. Formation energies were checked only for 8 interstitial 3d metals in Si, and were 0.43 eV (16%) from measured ones on average, and mostly too low.", "formation_energies": "They are VASP's, all lowered by 0.12 eV, which is our DFT code's difference from it on single points at a charge of −1, each with its own elements. That is because VASP's PAW files here are lighter."}, "values": {"host_band_gap_in_HSE06_eV": 5.35, "stable_charges": [0, -1], "further_charges_may_be_stable": true, "transition_levels": [{"charges": "0/-1", "rests_on": "the carrier's orbital in the distorted cell without it, which avoids self-interaction", "above_valence_band_eV": 1.37, "below_conduction_band_eV": 3.98, "kind": "hole localised at the defect"}], "formation_energy_with_fermi_level_at_valence_band_top_eV": {"+3": 3.12, "0": 2.63, "-1": 4.0}, "formation_energy_with_fermi_level_in_mid_gap_eV": 1.33, "growth_for_these_energies": {"favours_the_defect": "most", "chemical_potentials_from_elements_at_0_K_eV": {"Ca": -1.15, "Al": -2.23}, "in_equilibrium_with": ["the phases into which the crystal would decompose, in its place", "N₂ gas at 1000 K and 1 bar", "solid Ca₃Al₃N₅ from the Materials Project", "solid AlN from the Materials Project"]}, "unpaired_electrons": {"0": 1, "-1": 0}, "capture_of_a_carrier": {"charge_before": 0, "captures": "electron", "zero_phonon_line_eV": 3.98, "relaxation_energy_eV": 0.67, "mean_phonon_energy_meV": 75, "huang_rhys_factor": 9.0, "classical_barrier_to_nonradiative_capture_eV": 4.05, "emission_peak_if_radiative_eV": 3.3, "emission_width_at_300_K_eV": 0.56}}, "bader_charges": {"method": "Bader's partition of r²SCAN's density in our DFT code, on VASP's structures and spins, in units of e. They are usually much smaller than formal charges.", "by_the_cell's_charge": {"−1": {"guest": 1.42, "atom_that_it_replaces": 2.5, "nearest_neighbours": [{"element": "N", "count": 4, "mean_charge": -2.3, "in_the_perfect_crystal": -2.42}]}}}, "second_code": {"method": "Our DFT code repeated the stable states in r²SCAN as single points on VASP's structures and spins, with its own PAW files and its own energies of the elements. It then searched each for a lower electronic state, with the spin free and the atoms held. The structures, the band edges, any change in a larger supercell and any hydrogen-like estimate are taken from the first calculation, so those aren't checked. For a localised carrier only the closed shell at its structure was repeated, since its energy is taken from that.", "levels_above_valence_band": {"(0/−1)": {"VASP_eV": 1.37, "dft_eV": 1.35, "difference_as_percent_of_the_gap": -0.4}}, "formation_energy_from_the_elements_in_mid_gap": {"VASP_eV": 2.53, "dft_eV": 2.41, "difference_as_percent": -4.7}, "search_by_charge": {"−1": "It found no state more than 0.05 eV lower."}}}, "HSE06": {"method": {"name": "HSE06 supercell at one k-point, with the atoms relaxed from where r²SCAN left them after a search in PBEsol, and from its own state with a further hole, and corrected for its size, with r²SCAN's changes of energy in a larger supercell of 128 atoms", "program": "Our DFT code, after the semilocal runs in VASP 6.6.1, with our own scripts for the search, the relaxations and the size correction", "known_error": "As it's run here, 22 levels of single acceptors were 0.12 eV from measured ones on average, or 29% of their mean depth. It gave no value for 2 more, which may be the harder ones. The tests of the method as it's run here weren't blind: the calculation, and our rules for which values count, were refined after results on those cases had been seen, though nothing was fitted to them. It usually binds a localised hole less deeply than the study in r²SCAN does."}, "values": {"host_band_gap_eV": 5.35, "stable_charges": [1, 0, -1], "further_charges_may_be_stable": true, "transition_levels": [{"charges": "+1/0", "above_valence_band_eV": 0.45, "below_conduction_band_eV": 4.9}, {"charges": "0/-1", "above_valence_band_eV": 1.04, "below_conduction_band_eV": 4.31}], "capture_of_a_carrier": {"charge_before": 0, "captures": "electron", "zero_phonon_line_eV": 4.31, "relaxation_energy_eV": 0.76, "mean_phonon_energy_meV": 74, "huang_rhys_factor": 10.2, "classical_barrier_to_nonradiative_capture_eV": 4.13, "emission_peak_if_radiative_eV": 3.54, "emission_width_at_300_K_eV": 0.59}}}, "DD-RSH-CAM": {"method": {"name": "DD-RSH-CAM supercell at one k-point, with the atoms relaxed from where r²SCAN left them after a search in PBEsol, and from its own state with a further hole, and corrected for its size, with r²SCAN's changes of energy in a larger supercell of 128 atoms", "program": "Our DFT code, after the semilocal runs in VASP 6.6.1, with our own scripts for the search, the relaxations and the size correction", "known_error": "As it's run here, 20 levels of single acceptors were 0.53 eV from measured ones on average, or 122% of their mean depth, and mostly too deep. We count that as a miss. It gave no value for 4 more, which may be the harder ones. The tests of the method as it's run here weren't blind: the calculation, and our rules for which values count, were refined after results on those cases had been seen, though nothing was fitted to them. Localised holes have come out over 1 eV too deep, which for Li in MgO is over 150% of the measured depth."}, "values": {"host_band_gap_eV": 6.0, "stable_charges": null, "transition_levels": [{"charges": "+3/+1", "above_valence_band_eV": null, "below_conduction_band_eV": null}, {"charges": "+1/0", "above_valence_band_eV": 1.04, "below_conduction_band_eV": 4.96}, {"charges": "0/-1", "above_valence_band_eV": 1.65, "below_conduction_band_eV": 4.36}]}}}, "formation_energy_from_the_elements_in_mid_gap": {"about": "The guest comes from its element at 0 K, and any atom that it replaces returns to its own, so no compound limits their chemical potentials. The Fermi level is in the middle of HSE06's gap, and each method has its own lowest charge there. The elements have r²SCAN's structures and magnetic orders in each method, but for weak moments and moves worth under 0.05 eV, and any change that r²SCAN found in a larger supercell is added in each, unless the notes on HSE06 say otherwise. Unless it's noted otherwise, the r²SCAN and rev-vdW-DF2 values are VASP's, shifted by our DFT code's difference from it on single points in r²SCAN. The HSE06 value comes from the same code and supercells as its levels, with no dispersion forces. The rev-vdW-DF2 value comes from single points in VASP on r²SCAN's structures and spins, at each charge within 0.5 eV of the lowest in r²SCAN. HSE06's and rev-vdW-DF2's formation energies haven't been checked against measurements.", "r²SCAN": {"program": "VASP, shifted towards our DFT code", "charge": -1, "energy_eV": 2.41}, "HSE06": {"program": "our DFT code", "charge": -1, "energy_eV": 2.5, "by_charge_with_fermi_level_at_valence_band_top_eV": {"+1": 3.68, "0": 4.13, "−1": 5.17}}, "rev-vdW-DF2": {"program": "VASP, shifted towards our DFT code", "charge": -1, "energy_eV": 2.25}, "agreement": {"on_the_sign": "they agree", "spread_eV": 0.25, "spread_as_percent_of_the_mean_size": 10}}, "explaining_quantities": {"about": "These are for the first supercell, and the charges that came out stable, except those whose energy is only an estimate. Each functional relaxes from the last one's structure, and stops once it's predicted to gain under 8 meV more (16 in r²SCAN, after its first step), so distances may be a few hundredths of an Å off its own minimum, or still the last one's. One k-point can split bonds that should be equal, by as much as 6% for a soft centre in a narrow gap, and so a splitting of that size doesn't show a real distortion. A guest's move off its site may be false too. Orbitals are Kohn–Sham ones at the supercell's one k-point, which misses the band edges, and count from that functional's own valence-band top with no correction for the cell's charge, so they aren't transition levels. The nearest atoms needn't all be bonded.", "host_band_edges_on_r²SCAN's_structure_with_the_mean_potentials_aligned": {"r²SCAN": {"valence_band_top_eV": 0.0, "conduction_band_bottom_eV": 4.67}, "HSE06": {"valence_band_top_eV": -0.62, "conduction_band_bottom_eV": 4.72}}, "host_static_permittivity_in_r²SCAN_principal_values": [8.4, 8.5, 10.1], "r²SCAN": {"moments_and_shares": "within VASP's atomic spheres", "nearest_atoms_of_the_replaced_atom_Å": {"N": [1.87, 1.87, 1.93, 1.95]}, "by_charge": {"0": {"nearest_atoms_Å": {"N": [2.19, 2.19, 2.28, 2.34]}, "guest_off_its_site_Å": 0.12, "largest_move_of_a_host_atom_Å": 0.47, "percent_of_the_trapped_carrier_on_the_guest": 9}, "-1": {"nearest_atoms_Å": {"N": [2.21, 2.21, 2.26, 2.34]}, "guest_off_its_site_Å": 0.03, "largest_move_of_a_host_atom_Å": 0.37, "the_cell's_moment_μB": 0, "highest_filled_orbital": {"eV": 0.3, "percent_on_the_guest": 6}, "lowest_empty_orbital": {"eV": 5.13, "percent_on_the_guest": 6}}}}, "HSE06": {"moments_and_shares": "Hirshfeld's and Voronoi's, in our DFT code", "nearest_atoms_of_the_replaced_atom_Å": {"N": [1.88, 1.88, 1.93, 1.96]}, "by_charge": {"+1": {"nearest_atoms_Å": {"N": [2.16, 2.26, 2.28, 2.32]}, "guest_off_its_site_Å": 0.11, "largest_move_of_a_host_atom_Å": 0.45, "the_cell's_moment_μB": 2, "moment_on_the_guest_μB": 0.12, "highest_filled_orbital": {"eV": 0.1, "percent_on_the_guest": 3}, "lowest_empty_orbital": {"eV": 1.34, "percent_on_the_guest": 7}}, "0": {"nearest_atoms_Å": {"N": [2.17, 2.17, 2.3, 2.33]}, "guest_off_its_site_Å": 0.1, "largest_move_of_a_host_atom_Å": 0.47, "the_cell's_moment_μB": 1, "moment_on_the_guest_μB": 0.06, "highest_filled_orbital": {"eV": 0.16, "percent_on_the_guest": 3}, "lowest_empty_orbital": {"eV": 1.57, "percent_on_the_guest": 7}}, "-1": {"nearest_atoms_Å": {"N": [2.19, 2.19, 2.24, 2.33]}, "guest_off_its_site_Å": 0.02, "largest_move_of_a_host_atom_Å": 0.36, "the_cell's_moment_μB": 0, "highest_filled_orbital": {"eV": 0.22, "percent_on_the_guest": 4}, "lowest_empty_orbital": {"eV": 6.05, "percent_on_the_guest": 6}}}}, "DD-RSH-CAM": {"moments_and_shares": "Hirshfeld's and Voronoi's, in our DFT code", "nearest_atoms_of_the_replaced_atom_Å": {"N": [1.87, 1.87, 1.94, 1.96]}, "by_charge": {"+3": {"is_settled": false, "nearest_atoms_Å": {"N": [2.15, 2.22, 2.24, 2.49, 2.53]}, "guest_off_its_site_Å": 0.36, "largest_move_of_a_host_atom_Å": 2.02, "the_cell's_moment_μB": 0, "highest_filled_orbital": {"eV": 0.62, "percent_on_the_guest": 1}, "lowest_empty_orbital": {"eV": 4.23, "percent_on_the_guest": 12}}, "+1": {"is_settled": false, "nearest_atoms_Å": {"N": [2.16, 2.26, 2.28, 2.32]}, "guest_off_its_site_Å": 0.1, "largest_move_of_a_host_atom_Å": 0.45, "the_cell's_moment_μB": 2, "moment_on_the_guest_μB": 0.13, "highest_filled_orbital": {"eV": 0.07, "percent_on_the_guest": 3}, "lowest_empty_orbital": {"eV": 2.5, "percent_on_the_guest": 8}}, "0": {"is_settled": false, "nearest_atoms_Å": {"N": [2.17, 2.17, 2.31, 2.34]}, "guest_off_its_site_Å": 0.09, "largest_move_of_a_host_atom_Å": 0.47, "the_cell's_moment_μB": 1, "moment_on_the_guest_μB": 0.06, "highest_filled_orbital": {"eV": 0.13, "percent_on_the_guest": 3}, "lowest_empty_orbital": {"eV": 2.8, "percent_on_the_guest": 8}}, "-1": {"is_settled": false, "nearest_atoms_Å": {"N": [2.19, 2.19, 2.25, 2.34]}, "guest_off_its_site_Å": 0.03, "largest_move_of_a_host_atom_Å": 0.37, "the_cell's_moment_μB": 0, "highest_filled_orbital": {"eV": 0.2, "percent_on_the_guest": 4}, "lowest_empty_orbital": {"eV": 6.92, "percent_on_the_guest": 4}}}}}, "structure": {"host": {"relaxed_in": "r²SCAN", "relaxed_by": "our DFT code", "cell": {"a": 10.037, "b": 6.322, "c": 7.426, "beta": 132.42}, "sites": [["Sc", "2a", 0, 0, 0], ["Al", "2a", 0.0914, 0, 0.6677], ["Al", "2a", 0.5068, 0, 0.0055], ["Al", "2a", 0.5827, 0, 0.6645], ["Al", "4b", 0.2545, 0.253, 0.5017], ["Al", "4b", 0.3413, 0.2476, 0.1728], ["N", "2a", 0.2063, 0, 1.0004], ["N", "2a", 0.2828, 0, 0.6684], ["N", "2a", 0.7005, 0, 0.0034], ["N", "2a", 0.7621, 0, 0.6476], ["N", "4b", 0.0329, 0.2643, 0.1804], ["N", "4b", 0.4455, 0.2523, 0.5034]], "starting_structure": "an ordered model of a disordered alloy, made by putting other elements into a structure from the Materials Project or the Crystallography Open Database and relaxing it with the learned potential PET-OMat"}, "defect_in_r²SCAN": {"supercell_vectors_Å": [[-5.012, 6.322, 5.48], [5.012, 6.322, -5.48], [-5.026, 6.322, -5.484]], "the_16_nearest_atoms_from_the_guest_by_charge_Å": {"0": [["N", -0.66, -1.71, 1.2], ["N", -0.66, 1.71, 1.2], ["N", -0.66, 0.0, -2.18], ["N", 2.34, 0.0, 0.09], ["N", -2.89, 0.0, 0.06], ["Al", -2.49, 1.61, 1.05], ["Al", -2.49, -1.61, 1.05], ["Al", -2.57, 0.0, -1.81], ["Al", 2.62, 0.0, -1.78], ["Sc", 0.02, -3.2, 0.1], ["Sc", 0.02, 3.2, 0.1], ["Al", 0.06, -1.68, -2.75], ["Al", 0.06, 1.68, -2.75], ["Al", 2.64, 1.6, 1.04], ["Al", 2.64, -1.6, 1.04], ["Al", 0.05, -1.6, 2.86]], "-1": [["N", -0.72, -1.74, 1.15], ["N", -0.72, 1.74, 1.15], ["N", -0.65, 0.0, -2.16], ["N", 2.34, 0.0, 0.01], ["N", -2.94, 0.0, -0.01], ["Al", -2.49, 0.0, -1.89], ["Al", -2.53, 1.6, 0.97], ["Al", -2.54, -1.6, 0.97], ["Al", 2.56, 0.0, -1.86], ["Sc", -0.03, -3.19, 0.01], ["Sc", -0.03, 3.19, 0.01], ["Al", 2.61, -1.6, 0.96], ["Al", 2.61, 1.6, 0.96], ["Al", -0.01, 1.61, -2.8], ["Al", -0.01, -1.61, -2.8], ["Al", 0.0, 1.61, 2.8]]}}}, "notes": {"on all the methods": ["Charges from +3 to −1 were calculated, in a supercell of 64 atoms whose images lie 9.8 Å apart. There, at one mean-value k-point, away from Γ, VASP relaxed 116 defect structures with PBEsol, and then, with r²SCAN, the best at each charge that the defect held. A relaxation stops, often at its first step in the second functional, once it is predicted to gain under 4 meV more in the first or 8 meV in the second (16 after its first step), and that gain is counted. One that runs out of steps may have up to 50 meV left. The size correction (after Kumagai and Oba) uses a static permittivity of 8.4 to 10.1 by axis. Of the structures in PBEsol, 16 began from random distortions on the reported site, at charges of +3 and −1, and twelve of these came to no usable end. Where PBEsol left other forms near the best there, the lowest few were relaxed in r²SCAN too. Last, five in PBEsol began from the best structure of a nearby charge. That stage found no clearly lower state that is counted. Each of three sites of Al had its own search through the charges. The numbers here are for the site Al2, on which the defect costs least in r²SCAN, to within 0.05 eV, at a charge of 0. Of the five sites that Al has, only three were calculated.", "The levels on the other sites are only for information, and are from r²SCAN's energies in the first supercell, counted from HSE06's valence-band top. On Al1 it costs 0.06 eV more in mid-gap, and has (0/−1) at 1.31 eV. On Al4 it costs 0.52 eV more in mid-gap, and has (0/−1) at 1.32 eV.", "Only the nearest neighbours are listed, so longer bonds may be left out.", "An element's sites are numbered in the order in which the structure lists them.", "Every value leaves out spin–orbit coupling, which in r²SCAN hardly changes the host's gap.", "The host was relaxed with its symmetry kept. On a coarser k-mesh that both codes took, VASP's gap with the supercell's PAW files differs from our DFT code's in HSE06 by −0.011 eV (−0.2%), and in DD-RSH-CAM by −0.051 eV (−0.8%). The conduction-band bottom is set by our DFT code's gap, so depths below it from VASP's cells would change by as much against VASP's own.", "DD-RSH-CAM's share of exact exchange comes from the electronic permittivity in r²SCAN, and wasn't made self-consistent. Fitted to the screening in the random-phase approximation on r²SCAN's bands, its inverse range is 1.42 Å⁻¹.", "The search can still miss a lower structure. In 91 settled defects of a random sample, twelve further random starting structures at each charge that they held lowered the least energy at some Fermi level by over 0.1 eV in 11, in r²SCAN's first supercell. The median of those falls was 0.4 eV (17% of the gap), and the largest 1.9 eV. Counting unstable charges too, 27 of 424 states fell by over 0.1 eV. This record's values include no such further random structures.", "To scale any error here, 0.1 eV is 1.9% of this crystal's gap in HSE06. The tests and other runs of ours that the methods' notes cite mostly used earlier builds of the programs."], "on r²SCAN": ["Aligned by the mean electrostatic potential, HSE06's valence-band top lies 0.62 eV below r²SCAN's, and its conduction-band bottom 0.05 eV above r²SCAN's, whose gap is 4.67 eV with the supercell's settings. Unless it is said below, a deep level stays put while those edges move, so its depth changes by that edge's shift.", "With r²SCAN, VASP also relaxed the states that are stable or nearly so in a larger supercell, of 128 atoms whose images lie 11.9 Å apart, and corrected them likewise. That changed their energies by −0.12 eV at 0 with the hole trapped and −0.04 eV at −1. The results include those changes, while the structures and the relaxation that follows a capture are the first cell's. Any other charge takes the change of the nearest one that was repeated without a trapped carrier. Counting from the valence-band top, the first cell alone gave (0/−1) at 1.29 eV.", "At the level (0/−1) the hole is localised on a single N (one with 3 Al and 1 Ca neighbours). Its energy is taken from the orbital that it empties, in the distorted cell with that orbital filled, since r²SCAN would spread it out, and moves with the valence-band top from r²SCAN to HSE06. It isn't known whether the defect can turn positive, since no starting structure put a second hole into the first one's distortion.", "At a charge of −1, it has 4 N at 2.21 to 2.34 Å, where Al had 4 N at 1.87 to 1.95 Å. At a charge of 0 the defect has the localised hole. 62% of its orbital is on one N, with 9% on one Ca and 14% in all on two more N nearby. The first N's 3 bonds to Al, of 1.85 Å, lengthen by 0.07 Å, and its bond to Ca, of 2.26 Å, lengthens by 0.02 Å.", "At a charge of +3 it or the atoms near it can rearrange, but the best such structure that was found misses being stable by 0.49 eV where it comes nearest: it has 5 N at 2.15 to 2.52 Å, where Al had 4 N at 1.87 to 1.95 Å, and lies 0.4 Å off the site, and one N atom has moved 2.0 Å off its site, and two N have formed a bond of 1.54 Å.", "These energies put the crystal 84 meV per atom above its competing phases of other formulas, so it is taken as level with them, which narrows the chemical potentials' range or fixes them.", "At a charge of 0 the defect can capture an electron from the conduction-band bottom, which frees 3.98 eV. The atoms then move, by 1.2 amu^½ Å in mass-weighted distance, and give 0.67 eV to phonons, so the emission peaks at 3.30 eV. Of that relaxation, 0.23 eV is the correction for the cell's size, mostly for the ions' polarisation beyond it. The motion and its forces are only those within the cell. By the forces that set off that motion, the phonons' mean energy is 75 meV, and so the Huang–Rhys factor is 9.0. That makes the band 0.53 eV wide at half its height in the cold, and 0.56 eV at 300 K. The two states' parabolas cross 4.0 eV up, which is the classical barrier to capture without light. Any error in HSE06's gap passes into these energies. Stiff modes rule the phonons' mean energy, so the Huang–Rhys factor is a lower bound. In our tests of an earlier version of this method in GaN, emission peaks were 0.15 to 0.9 eV too low, or 4 to 26% of its gap.", "By this method a hole also traps itself in the perfect crystal, by 0.40 eV, so no more than the rest of its depth binds it to the defect.", "N₂ is taken as no richer than at 1000 K and 1 bar, and all else is at 0 K. With the Fermi level less than 1.34 eV below the conduction-band bottom its energy is below zero, so it would form until it had pushed the Fermi level back. No growth is in equilibrium with so unstable a crystal. ", "The supercell's shape and volume were held, and the strain around this Ca reaches its images, so the formation energies may be too high or too low.", "The size correction reaches 1.7 eV in the first supercell, so the energy at a charge of +3 is less sure. HSE06 often makes so wide a gap too narrow, by a few tenths of an eV or, in the widest, by over 2 eV, so levels may lie further from one edge or both than is given, and one just inside the true gap may be missed. The edges' error also passes into the formation energies of charged states, and of those with a shallow or localised carrier.", "The chemical potentials rest on energies at 0 K in r²SCAN, by our DFT code, of the elements, the host and any competing phases, each relaxed within its symmetry and searched for lower magnetic states in small cells. Those phases were picked from lists of known and predicted crystals by earlier calculations and learned potentials' estimates, so one may have been missed. Unmeasured cells that seem to be only the host with a little of the guest weren't counted.", "The potentials depend on a compound of which our lists have no measured structure. If it isn't really so stable, the defect would usually cost less."], "on HSE06": ["Our DFT code then relaxed the perfect cell and seven of the defect's structures in HSE06, on the same lattice. The perfect cell's atoms moved by up to 0.01 Å, which gained 0.01 eV, and the defect's structures were given the same moves beforehand. The valence-band top and the gap of 5.35 eV are HSE06's by our DFT code for the crystal's own cell, whose atoms were relaxed likewise, but on a k-mesh and with its symmetry kept. That hardly changed the gap.", "At each structure's end our DFT code searched for a lower electronic state, with the net spin free. The atoms were held in that search, so it can miss a state that is lower only once they have moved. For the states that count it found none more than 0.03 eV lower.", "At a charge of +1 the defect was also relaxed from this hybrid's state at a charge of 0, with a further hole put on another N nearby, which gave the state that counts, whose gain on relaxing is from there. It takes the larger supercell's change at 0, whatever is said of its own charge.", "With r²SCAN, VASP also relaxed the states that are stable or nearly so in a larger supercell, of 128 atoms whose images lie 11.9 Å apart, and corrected them likewise. That changed their energies by −0.12 eV at 0 and −0.04 eV at −1. HSE06 wasn't run in that cell, and its energies at those charges are given the same changes. Any other charge takes the change of the nearest one that was repeated without a trapped carrier. Where its own hole is spread and not trapped, that state takes the change of the one without it.", "As the Fermi level rises through the gap, the defect's charge goes from +1 to 0, then −1. (+1/0) lies 0.45 eV above the valence-band top and 4.90 eV below the conduction-band bottom. (0/−1) lies 1.04 eV above the valence-band top and 4.31 eV below the conduction-band bottom.", "Counting from the valence-band top, the study from r²SCAN's energies, in the same gap, has (0/−1) at 1.37 eV. That study's energy at a charge of 0 isn't plain r²SCAN's, whose self-interaction tends to spread a carrier. The trapped hole's energy is taken from its orbital, as calculated in the same structure without that carrier.", "At a charge of −1, it has 4 N at 2.19 to 2.33 Å, where Al had 4 N at 1.88 to 1.95 Å. At a charge of 0, with one unpaired electron and 65% of the atoms' spin on one N, it has 4 N at 2.17 to 2.33 Å, where Al had 4 N at 1.88 to 1.95 Å. At a charge of +1, with two unpaired electrons and 64% of the atoms' spin on two N, it has 4 N at 2.16 to 2.32 Å, where Al had 4 N at 1.88 to 1.95 Å.", "At a charge of +3 it can rearrange, but the best such structure that was found misses being stable by 0.59 eV where it comes nearest: it has 5 N at 2.14 to 2.51 Å, where Al had 4 N at 1.88 to 1.95 Å, and lies 0.4 Å off the site, and one N atom has moved 2.0 Å off its site, and two N have formed a bond of 1.52 Å.", "The defect's own relaxation in HSE06 gained 0.03 eV at +3, 0.39 eV at +2, 0.53 eV at +1, 0.01 eV at 0 and 0.01 eV at −1. With self-interaction taken out, the study in r²SCAN traps a hole 1.37 eV from the valence-band top, at a charge of 0. Methods can differ by half an eV or more on such a carrier, even on one structure.", "At a charge of 0 the defect can capture an electron from the conduction-band bottom, which frees 4.31 eV. Of that relaxation, 0.20 eV is the correction for the cell's size, mostly for the ions' polarisation beyond it. The motion and its forces are only those within the cell. By the forces that set off that motion, the phonons' mean energy is 74 meV, and so the Huang–Rhys factor is 10. That makes the band 0.56 eV wide at half its height in the cold, and 0.59 eV at 300 K. The two states' parabolas cross 4.1 eV up, which is the classical barrier to capture without light. Any error in HSE06's gap passes into these energies. Stiff modes rule the phonons' mean energy, so the Huang–Rhys factor is a lower bound. This hybrid's light, as it's calculated here, wasn't checked against measurement.", "HSE06 often makes so wide a gap too narrow, by a few tenths of an eV or, in the widest, by over 2 eV, so levels may lie further from one edge or both than is given, and one just inside the true gap may be missed.", "The search can miss holes that are trapped on separate anions, and the hybrid was given a further start for them only where its notes say so, on one choice of atoms. So a state with several holes may lie lower than any here, by some tenths of an eV or more, which would move or add levels on the valence band's side.", "A further hole began with its spin parallel to the others. "], "on DD-RSH-CAM": ["Our DFT code then relaxed the perfect cell and seven of the defect's structures in DD-RSH-CAM, on the same lattice. The perfect cell's atoms moved by up to 0.01 Å, which gained 0.01 eV, and the defect's structures were given the same moves beforehand. The valence-band top and the gap of 6.00 eV are DD-RSH-CAM's by our DFT code for the crystal's own cell, whose atoms were relaxed likewise, but on a k-mesh and with its symmetry kept. That hardly changed the gap. DD-RSH-CAM's share of exact exchange falls from 100% at short range to 22% at long range, which is the inverse of the crystal's electronic permittivity, and is half way between at 0.3 Å.", "At each structure's end our DFT code searched for a lower electronic state, with the net spin free. The atoms were held in that search, so it can miss a state that is lower only once they have moved. For the states that count it found none more than 0.03 eV lower.", "At a charge of +1 the defect was also relaxed from this hybrid's state at a charge of 0, with a further hole put on another N nearby, which gave the state that counts, whose gain on relaxing is from there. It takes the larger supercell's change at 0, whatever is said of its own charge.", "With r²SCAN, VASP also relaxed the states that are stable or nearly so in a larger supercell, of 128 atoms whose images lie 11.9 Å apart, and corrected them likewise. That changed their energies by −0.12 eV at 0 and −0.04 eV at −1. DD-RSH-CAM wasn't run in that cell, and its energies at those charges are given the same changes. Any other charge takes the change of the nearest one that was repeated without a trapped carrier. Where its own hole is spread and not trapped, that state takes the change of the one without it.", "As the Fermi level rises through the gap, the defect's charge seems to go from +3 to +1, then 0, then −1. (+3/+1) isn't settled: at a charge of +2, no state was found that holds its electron, but with a calculated band mass of 0.32 free-electron masses that would be bound too tightly for a hydrogen-like model. Whatever that state's energy, the charges +3 and +1 cross 0.06 eV above the valence-band top and 5.95 eV below the conduction-band bottom.", "Counting from the valence-band top, the study from r²SCAN's energies, in HSE06's gap of 5.3 eV, has (0/−1) at 1.37 eV. That puts (0/−1) 3.98 eV below HSE06's conduction-band bottom. That study's energy at a charge of 0 isn't plain r²SCAN's, whose self-interaction tends to spread a carrier. The trapped hole's energy is taken from its orbital, as calculated in the same structure without that carrier.", "At a charge of −1, it has 4 N at 2.19 to 2.34 Å, where Al had 4 N at 1.87 to 1.96 Å. At a charge of 0, with one unpaired electron and 70% of the atoms' spin on one N, it has 4 N at 2.17 to 2.34 Å, where Al had 4 N at 1.87 to 1.96 Å. At a charge of +1, with two unpaired electrons and 69% of the atoms' spin on two N, it has 4 N at 2.16 to 2.32 Å, where Al had 4 N at 1.87 to 1.96 Å. At a charge of +3, it has 5 N at 2.15 to 2.53 Å, where Al had 4 N at 1.87 to 1.96 Å, and lies 0.4 Å off the site, and one N atom has moved 2.0 Å off its site, and two N have formed a bond of 1.51 Å.", "The defect's own relaxation in DD-RSH-CAM gained 0.07 eV at +3, 0.51 eV at +1, 0.01 eV at 0 and 0.01 eV at −1. With self-interaction taken out, the study in r²SCAN traps a hole 1.37 eV from the valence-band top, at a charge of 0. Methods can differ by half an eV or more on such a carrier, even on one structure.", "Of that relaxation, 0.20 eV is the correction for the cell's size, mostly for the ions' polarisation beyond it. The motion and its forces are only those within the cell. By the forces that set off that motion, the phonons' mean energy is 75 meV, and so the Huang–Rhys factor is 11. That makes the band 0.60 eV wide at half its height in the cold, and 0.63 eV at 300 K. The two states' parabolas cross 3.5 eV up, which is the classical barrier to capture without light. Any error in DD-RSH-CAM's gap passes into these energies. Stiff modes rule the phonons' mean energy, so the Huang–Rhys factor is a lower bound. This hybrid's light, as it's calculated here, wasn't checked against measurement.", "These further numbers aren't settled. A state at a charge of +2 isn't counted, since a carrier is held only weakly or loosely, and a distortion that wasn't calculated might trap it. If it is counted, then by DD-RSH-CAM's own states, at +3, +2, +1, 0 and −1, the metastable (+3/+2) lies 0.96 eV above the valence-band top, and the uncounted state at a charge of +2 misses being stable by 0.90 eV.", "The search can miss holes that are trapped on separate anions, and the hybrid was given a further start for them only where its notes say so, on one choice of atoms. So a state with several holes may lie lower than any here, by some tenths of an eV or more, which would move or add levels on the valence band's side.", "A further hole began with its spin parallel to the others. ", "This Ca has no valence electron left to give once the defect's charge is −1, so at +3 the further holes are on the host's atoms."]}, "run_times": ["HSE06 single point, with a search for lower states, in our DFT code, 2 runs (64 atoms): 113 to 235 s each on 8 vCPUs (AMD EPYC, Intel Xeon).", "HSE06 relaxation, with a search for lower states, in our DFT code, 8 runs (64 atoms): 65 to 562 s each on 8 vCPUs (AMD EPYC, Intel Xeon).", "HSE06 band edges of the host in our DFT code (16 atoms): 15 s on 16 vCPUs (AMD EPYC).", "HSE06 relaxation of the host's own cell in our DFT code (16 atoms): 73 s on 8 vCPUs (Intel Xeon).", "HSE06 band edges of the host in our DFT code (16 atoms): 43 s on 8 vCPUs (AMD EPYC).", "DD-RSH-CAM single point, with a search for lower states, in our DFT code, 2 runs (64 atoms): 198 to 289 s each on 8 vCPUs (AMD EPYC, Intel Xeon).", "DD-RSH-CAM relaxation, with a search for lower states, in our DFT code, 8 runs (64 atoms): 95 to 1,358 s each on 8 vCPUs (AMD EPYC, Intel Xeon).", "DD-RSH-CAM band edges of the host in our DFT code (16 atoms): 23 s on 16 vCPUs (AMD EPYC).", "DD-RSH-CAM relaxation of the host's own cell in our DFT code (16 atoms): 127 s on 8 vCPUs (Intel Xeon).", "DD-RSH-CAM band edges of the host in our DFT code (16 atoms): 192 s on 8 vCPUs (Intel Xeon).", "HSE06 single point of a reference in our DFT code, 2 runs (1 atoms): 12 to 14 s each on 8 vCPUs (AMD EPYC).", "r²SCAN single point, with a search for lower states, in our DFT code, 3 runs (64 atoms): 20 to 34 s each on 8 vCPUs (AMD EPYC).", "r²SCAN single point of a reference in our DFT code, 2 runs (1 atoms): 3 s each on 8 vCPUs (AMD EPYC)."]}